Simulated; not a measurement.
{"formula": "Cs2ReCl5F", "space_group": "I4mm", "property": "refractive index and optical absorption", "method": {"name": "r²SCAN+rVV10 by independent particles, moved to HSE06's gap, without excitons, local fields, phonons or spin–orbit coupling", "program": "dft", "known_error": "We have no test on magnets, and in our tests on 54 other crystals with direct gaps over 1.2 eV, it missed the refractive index measured below the gap by 3% on average."}, "notes": ["In a magnet one shift for all transitions is crude, and those within an ion's own shell, which colour many such crystals, are missing. If p, d or f levels of Re form a band edge, spin–orbit coupling mixes them, which can brighten a weak or forbidden transition, though not one that parity forbids, and can shrink the spread between polarisations.", "Spin–orbit coupling, which is left out, may change the gap and this spectrum.", "The onsets share the error of HSE06's gap. In our one test on a magnet of a 4d or 5d metal HSE06's gap was about 2 eV wider than the measured one, and in 44 magnetic insulators of 3d metals it missed by 0.7 eV on average.", "The remaining notes are on the crystal's structure and ground state.", "Without a U, the gap in r²SCAN+rVV10 of a compound with moments on an open d shell can be several times too narrow.", "With spin–orbit coupling a gap in r²SCAN+rVV10 is usually too narrow, so it needn't be nearer the real one than the gap without.", "The magnetic orders were compared without spin–orbit coupling, which is strong on Re, and can change which is lowest.", "r²SCAN+rVV10 can choose the wrong magnetic order, or give one to a crystal that really has none."], "caution": "Some of these results are doubtful; see the notes after them.", "values": {"refractive_index_at_long_wavelengths": 1.78, "electronic_permittivity": 3.15, "refractive_index_at_589_nm": 1.81, "refractive_index_at_589_nm_by_polarisation": {"across c": 1.84, "along c": 1.76}, "birefringence_at_long_wavelengths": 0.066, "birefringence_at_589_nm": 0.08, "abbe_number": 27, "onset_of_direct_absorption_at_1_per_μm_eV": 3.37, "onset_above_band_gap_eV": 0.28, "onset_of_direct_absorption_at_10_per_μm_eV": 3.41, "direct_absorption_at_589_nm_per_μm": 0, "efficiency_of_an_ideal_solar_cell_0.5_μm_thick_by_direct_absorption_percent": 1.2}, "structure": {"cell": {"a": 7.069, "c": 10.222}, "sites": [["Cs", "4b", 0, 0.5, 0], ["Re", "2a", 0, 0, 0.2479], ["Cl", "2a", 0, 0, 0.0164], ["Cl", "8c", 0.2367, 0.2367, 0.2514], ["F", "2a", 0, 0, 0.4389]], "relaxed_in": "r²SCAN+rVV10", "starting_structure": "a calculated one from the Alexandria database"}, "ground_state": {"method": "r²SCAN+rVV10", "program": "dft", "energy_above_hull_meV_per_atom": 19, "magnetic_order": "antiferromagnetic"}, "notes_on_the_results": {"notes": ["Every transition is moved up by 1.17 eV, which makes the least direct gap 3.10 eV, as in HSE06. That is also its band gap, to within 0.02 eV.", "The transition across r²SCAN+rVV10's least direct gap is forbidden or nearly so: its Kane energy 2|p|²/m is under 0.01 eV. The first transition at that point whose mean Kane energy is 1 eV or more lies 2.83 eV higher.", "Some polarisation reaches 1 per μm at 3.37 eV, and at 3.48 eV all of them do, a spread of 0.11 eV. By axis, it is first reached at 3.37 eV across c and 3.48 eV along c.", "Up to 10 eV, the mean ε₂, smoothed by 0.1 eV, has 6 peaks, of which the lowest in energy and the most prominent are 0.57 at 3.5 eV, 2.3 at 5.2 eV, 2.2 at 5.7 eV and 2.3 at 7.4 eV.", "Sunlight (AM1.5G) offers 1.4 mA/cm² above the band gap of 3.09 eV, of which a film 500 nm thick on a mirror, with no reflection at its front, absorbs 0.5. With only the radiative loss of a perfect absorber with that gap, a film's efficiency would be 1.2%.", "The order of its spins splits polarisations that the given structure makes alike, so the spread of the onsets is unsure, and the birefringence may owe something to that order."]}, "run_times": {"this_property": ["HSE06 single point with band energies (18 atoms, 3×3×3 k-mesh, bands at 6 k-points, spin-polarised): 60 s on 16 vCPUs (AMD EPYC).", "r²SCAN+rVV10 single point with independent-particle optics (18 atoms, 72 k-points, 36-point k-mesh for the optics, 176 bands, k·p interpolation between the k-points, spin-polarised): 47 s on 16 vCPUs (AMD EPYC).", "r²SCAN+rVV10 single point with independent-particle optics (18 atoms, 72 k-points, 1 k-point for the optics, 44 empty bands, spin-polarised): 37 s on 16 vCPUs (AMD EPYC).", "Together these used 38 vCPU-minutes."]}}